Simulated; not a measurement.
{"formula": "NaH2SeI", "space_group": "Pmma", "property": "effective masses", "method": {"name": "r²SCAN+rVV10 without spin–orbit coupling or phonons, as the bare bands' conductivity masses, averaged over each edge's carriers at 300 K", "program": "The DFT code and BoltzTraP2 26.3.1", "known_error": "In our tests against HSE06 with spin–orbit coupling, r²SCAN's mean masses were 8% off for the electrons of 12 semiconductors and 13% off for the holes of nine, which were mostly too light."}, "notes": ["The layers lie in the ab plane.", "A carrier's mass is the harmonic mean over directions.", "The distance to the next band is the least at one k-point, among the states within 0.1 eV of the edge.", "Spin–orbit coupling on its heavy atoms can change the masses markedly.", "Coordinates of k are in the reciprocal axes of the conventional cell.", "The remaining notes are on the crystal's structure and ground state.", "The gap in r²SCAN+rVV10 is typically 20 to 30% too narrow, by our tests.", "With spin–orbit coupling a gap in r²SCAN+rVV10 is usually too narrow, so it needn't be nearer the real one than the gap without."], "structure": {"cell": {"a": 8.075, "b": 4.477, "c": 6.817}, "sites": [["Na", "2a", 0, 0, 0], ["H", "4k", 0.25, 0.2338, 0.4844], ["Se", "2e", 0.25, 0, 0.3319], ["I", "2f", 0.25, 0.5, 0.8545]], "relaxed_in": "r²SCAN+rVV10", "starting_structure": "a calculated one, made by putting other elements into a structure from the Materials Project or the Crystallography Open Database and relaxing it with the learned potential PET-OMat"}, "values": {"electron_mass_mₑ": 0.35, "electron_masses_by_direction_mₑ": {"along c": 0.28, "along b": 0.33, "along a": 0.53}, "electron_mass_within_layers_mₑ": 0.4, "electron_density_of_states_mass_mₑ": 0.36, "effective_density_of_conduction_states_at_300_K_per_cm3": 5.4e+18, "conduction_bottom_at": "Γ", "distance_to_the_next_conduction_band_eV": 0.49, "hole_mass_mₑ": 1.1, "hole_masses_by_direction_mₑ": {"along c": 0.61, "along b": 1.6, "along a": 2.9}, "hole_mass_within_layers_mₑ": 2.0, "hole_density_of_states_mass_mₑ": 2.0, "effective_density_of_valence_states_at_300_K_per_cm3": 7.1e+19, "valence_top_at": "near k = (0.39, 0, 0)", "distance_to_the_next_valence_band_eV": 0.0}, "ground_state": {"method": "r²SCAN+rVV10", "program": "dft", "energy_above_hull_meV_per_atom": 35, "magnetic_order": "none"}, "run_times": {"this_property": ["r²SCAN+rVV10 single point with band energies, 2 runs (10 atoms, 54 k-points): 5 s (bands at 1 k-point) and 8 s (bands at 52 k-points) on 4 vCPUs (AMD EPYC).", "r²SCAN+rVV10 single point with band energies, 5 runs (10 atoms, 54 k-points): from 5 s (bands at 246 k-points) to 13 s (bands at 320 k-points) on 16 vCPUs, summing to 46 s.", "BoltzTraP2, band interpolation and Boltzmann transport (10 atoms, 8 bands, 650 irreducible k-points): 20 s on 4 vCPUs (AMD EPYC).", "Together these used 14 vCPU-minutes."]}}